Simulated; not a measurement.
{"formula": "Y2Au2Bi", "space_group": "P4/mbm", "property": "plasma frequency and Fermi velocity", "method": {"name": "r²SCAN+rVV10", "program": "The DFT code and BoltzTraP2 26.3.1", "known_error": "In our tests on 28 metals, its plasma frequencies missed the measured ones by 13% in the median and were mostly too high, most of all in the magnets Fe and FeSn, at 1.7 and 2.6 times the measured."}, "notes": ["BoltzTraP2 interpolated the bands from 236 irreducible k-points. The sums over the Fermi surface are at 300 K, without spin–orbit coupling. The plasma frequency is Drude's, unscreened. All electrons are taken to have one mean free path λ, which isn't calculated. Correlations that make electrons heavier are left out."], "values": {"plasma_frequency_eV": 4.09, "rms_fermi_velocity_1e5_m_per_s": 5.8, "resistivity_times_mean_free_path_1e-16_ohm_m2": 18.1, "lowest_plasma_frequency_eV": 3.15, "highest_plasma_frequency_eV": 5.51, "resistivity_times_mean_free_path_along_best_axis_1e-16_ohm_m2": 9.69, "resistivity_times_mean_free_path_along_worst_axis_1e-16_ohm_m2": 31.7}, "structure": {"cell": {"a": 7.794, "c": 3.97}, "sites": [["Y", "4g", 0.1692, 0.6692, 0], ["Au", "4h", 0.374, 0.874, 0.5], ["Bi", "2b", 0, 0, 0.5]], "relaxed_in": "r²SCAN+rVV10", "starting_structure": "a calculated one from the Alexandria database"}, "ground_state": {"method": "r²SCAN+rVV10", "program": "dft", "energy_above_hull_meV_per_atom": 117, "magnetic_order": "none"}, "notes_on_the_results": {"notes": ["The plasma frequency is 3.15 eV in the ab plane and 5.51 along c, with a root mean square of 4.09. On their own k-mesh, these sums have 0.46 states per eV and atom at the Fermi level.", "The resistivity times λ is 31.7 × 10⁻¹⁶ Ω m² in the ab plane and 9.69 along c, with a harmonic mean of 18.1."]}, "run_times": {"this_property": ["r²SCAN+rVV10 single point with band energies, 5 runs (10 atoms, 180 k-points): from 6 s (bands at 42 k-points) to 19 s (bands at 320 k-points) on 16 vCPUs (AMD EPYC), summing to 64 s.", "BoltzTraP2, band interpolation and Boltzmann transport, 3 runs (10 atoms, 7 bands): from 5 s (42 irreducible k-points) to 8 s (236 irreducible k-points) on 4 vCPUs, summing to 18 s.", "Together these used 18 vCPU-minutes."]}}